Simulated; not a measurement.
{"formula": "Ba6Pt2CuBr3", "space_group": "C2/m", "property": "orbital make-up of the electronic states", "method": {"name": "r²SCAN+rVV10, with Löwdin's projections of the states", "program": "our DFT code", "known_error": "In our tests on 61 crystals, our DFT code and VASP agreed within 0.05 eV on a centre and 1 point on a share nine times in ten, but another choice of orbitals often changes a share by 10 to 60% of itself, and typically moves a centre by 0.1 eV, or by 0.3 for an early metal's d and 0.7 for a metal's p."}, "notes": ["Our DFT code projects the states on free atoms' orbitals, made orthogonal by Löwdin's method, and our own script averages over energy, so counts and shares are approximate.", "A shell's centre is the mean energy of the middle 80% of its filled states, over all its element's atoms, and its marks are the means around their 10% and 90% points. Its count includes its share of the bonds, so a formally empty shell has one too.", "Energies are from the Fermi level, and states are counted down to −12 eV, or −17 for Ba 5p and Br 4p. A shell may have gaps between its marks, so its centre is a mean and needn't be a level. Weight in a distant band can pull a mark far out, and the centre too.", "Densities of states are of both spins, and are converged to about 5%, except beside narrow peaks and in dips. Those at the Fermi level are averaged over about 0.1 eV, so beside a steep edge they take in its tail.", "The rest of the states lies in shells that aren't named, such as most elements' outer s, or in no orbital, as between the atoms. Most metals' empty p shells aren't projected on, so their neighbours' counts and shares take in part of that weight.", "The empty d shell of Ba is projected on for the shares, and not for the counts.", "The d shell of Ba is wide enough to take in part of the neighbours' states, so its weight at the Fermi level can be too high.", "These states are calculated without spin–orbit coupling, which would split Ba 5p, Br 4p and Pt 5d."], "values": {"filled_shells": {"Ba 5p": {"electrons_per_atom": 6.0, "centre_eV": -14.3, "lower_mark_eV": -14.5, "upper_mark_eV": -14.1}, "Pt 5d": {"electrons_per_atom": 9.5, "centre_eV": -3.05, "lower_mark_eV": -3.4, "upper_mark_eV": -2.9}, "Cu 3d": {"electrons_per_atom": 9.9, "centre_eV": -2.99, "lower_mark_eV": -3.1, "upper_mark_eV": -2.9}, "Br 4p": {"electrons_per_atom": 5.8, "centre_eV": -5.43, "lower_mark_eV": -5.7, "upper_mark_eV": -5.1}}, "states_at_the_fermi_level_per_eV_per_atom": 0.7, "mean_states_per_eV_per_atom_in_ranges_from_the_fermi_level": {"−1.5 to 0 eV": 0.22, "−0.3 to 0 eV": 0.66, "0 to 0.3 eV": 0.54, "0 to 1.5 eV": 0.71}, "shares_at_the_fermi_level_percent": {"Ba 5d": 67, "Br 4p": 3, "Pt 5d": 1, "the rest": 28}, "states_at_the_fermi_level_per_eV_per_atom_of_its_element": {"Ba 5d": 0.95, "Pt 5d": 0.053, "Cu 3d": 0.02, "Br 4p": 0.084}}, "structure": {"cell": {"a": 7.763, "b": 13.45, "c": 8.625, "beta": 107.48}, "sites": [["Ba", "4i", 0.2705, 0, 0.7838], ["Ba", "8j", 0.2436, 0.1714, 0.2168], ["Pt", "4g", 0, 0.3332, 0], ["Cu", "2a", 0, 0, 0], ["Br", "2d", 0, 0.5, 0.5], ["Br", "4h", 0, 0.1652, 0.5]], "relaxed_in": "r²SCAN+rVV10", "starting_structure": "a calculated one from the Alexandria database"}, "ground_state": {"method": "r²SCAN+rVV10", "program": "our DFT code", "energy_above_hull_meV_per_atom": 35, "magnetic_order": "none"}, "notes_on_the_results": {"notes": ["Within 1.5 eV of the Fermi level the density of states, per eV and atom and averaged over about 0.1 eV, is highest (1.04) at +1.15 eV. Unaveraged, it is under 0.002, as in a gap or a very light band, from about −2.63 to −1.08 eV."]}, "run_times": {"this_property": ["Our DFT code, r²SCAN+rVV10 single point with density of states, 2 runs (12 atoms, 180 k-points, 800-point k-mesh for the density of states): 1.9 to 2.1 min each on 16 vCPUs (Intel Xeon).", "Of these, the runs added for the analysis of the shells (methods run: r²SCAN+rVV10) used 34 vCPU-minutes.", "Of these, the runs added for the analysis of the Fermi level (methods run: r²SCAN+rVV10) used 30 vCPU-minutes.", "A calculation may also rest on runs that weren't added for it."]}}